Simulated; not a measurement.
{"formula": "Hf3VTe8", "space_group": "R-3m", "property": "magnetic ground state among collinear orders", "method": {"name": "r²SCAN+rVV10", "program": "dft", "known_error": "On metals of V to Ni other than oxides and halides in our tests, it told rightly whether a magnet has a net moment or is an antiferromagnet in 82 of 96, made strong magnets' net moments 14% too large on average, and gave moments to 13 of 22 that have no magnetic order. Its competing phases and elements may have used any of our builds. Put on one zero, their energies agreed within 0.13 meV per atom in nine of ten, but about one magnetic run in fifty ended in another state."}, "notes": ["The moments are spins alone, and a site's is that within a sphere whose radius is about 0.4 of its atom's shortest bond.", "A label such as Te2 counts that element's sites, in the structure's order.", "The values with spin–orbit coupling rest on a further run, with no atom moved and the spins started along c. All the others leave it out.", "The polarisation is averaged over about 0.1 eV.", "Moments that are too large can reverse the polarisation's sign, as they do in iron.", "In our tests, without rVV10, r²SCAN made most magnetic metals' net moments too large, a few by over half. A weak moment can be several times too large, and even a large one may not be real."], "caution": "Some of these results are doubtful; see the notes after them.", "values": {"magnetic_order": "ferromagnetic", "kind_of_order_is_decided_in_this_method": false, "net_moment_μB_per_formula_unit": 1.82, "magnetisation_T": 0.058, "site_moments_μB": {"V": 1.93, "Te2": -0.04}, "spin_polarisation_at_fermi_level_percent": 59, "with_spin_orbit": {"sizes_of_spin_moments_μB": {"V": 1.97}, "net_spin_moment_μB_per_formula_unit": 1.94}, "without_it_on_the_same_k_points": {"sizes_of_spin_moments_μB": {"V": 1.91}, "net_spin_moment_μB_per_formula_unit": 1.82}, "list_of_orders": [{"order": "parallel spins", "energy_meV_per_magnetic_atom": 0}, {"order": "spins opposed in none of the V–V pairs at 7.78 Å and all at 8.30 Å", "energy_meV_per_magnetic_atom": 0.3}, {"order": "spins opposed in 2/3 of the V–V pairs at 7.78 Å and 1/3 at 8.30 Å", "energy_meV_per_magnetic_atom": 7.3}, {"order": "spins opposed in 2/3 of the V–V pairs at 7.78 Å and 2/3 at 8.30 Å", "energy_meV_per_magnetic_atom": 17.1}]}, "structure": {"cell": {"a": 7.766, "c": 21.033}, "sites": [["Hf", "9d", 0.5, 0, 0.5], ["V", "3b", 0, 0, 0.5], ["Te", "6c", 0, 0, 0.2521], ["Te", "18h", 0.1623, 0.8377, 0.5828]], "relaxed_in": "r²SCAN+rVV10", "starting_structure": "a calculated one from the Alexandria database"}, "ground_state": {"method": "r²SCAN+rVV10", "program": "dft", "energy_above_hull_meV_per_atom": 52}, "notes_on_the_results": {"notes": ["By their coarse meshes of k-points, the list's energies can be several meV off.", "The crystal's relaxation began in space group C2/m with 12 atoms in the primitive cell, and ended within 0.03 Å of the higher symmetry of space group R-3m.", "The magnetic order is undecided, since the lowest states are too close to rank with confidence. One of them has opposed spins and no net moment, and the values are for another.", "No state is clearly lower than this one, of those found from ten collinear starts. The list's distances and energies, per V, are from rougher runs with fewer k-points, on the structure relaxed from parallel spins. With the two compared states relaxed and with the full k-points, the best other state lies 0.2 meV per V lower. That is so slight that parallel spins are shown by convention. The list leaves out further states, from +23 up."]}}